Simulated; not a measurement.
{"formula": "TaRu2Rh", "space_group": "P4/mmm", "property": "Bader charges", "method": {"name": "r²SCAN, with Bader's analysis of the density", "program": "our DFT code", "known_error": "In our tests on over 100 crystals, our DFT code's and VASP's mean charges of an element differed by 0.01 e in the median, and by about 0.3 e at most, in perchlorates, where our DFT code's match a calculation with all the electrons."}, "notes": ["A Bader charge is not an oxidation state: in a salt it's usually smaller, and in an alloy it also counts how the atoms share the space.", "Our own script averages the atoms' charges, and gives any maximum of the density on a bond between two like atoms of a non-metal or metalloid to those atoms.", "Electrons between the atoms, as in an electride, count as an atom's unless the density has a maximum there.", "The values leave out spin–orbit coupling."], "structure": {"cell": {"a": 3.855, "c": 3.895}, "sites": [["Ta", "1a", 0, 0, 0], ["Ru", "2e", 0, 0.5, 0.5], ["Rh", "1c", 0.5, 0.5, 0]], "relaxed_in": "r²SCAN", "starting_structure": "a calculated one from the Alexandria database"}, "values": {"mean_charges_e": {"Ta": 1.49, "Ru": -0.41, "Rh": -0.67}, "mean_basin_volumes_Å3": {"Ta": 12.1, "Ru": 15.2, "Rh": 15.4}}, "ground_state": {"method": "r²SCAN", "program": "our DFT code", "energy_above_hull_meV_per_atom": 40, "magnetic_order": "none"}, "run_times": {"this_property": ["Our DFT code, r²SCAN single point with Bader charges (4 atoms, 3,456 k-points): 19 s on 4 vCPUs (AMD EPYC)."]}}